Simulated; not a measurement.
{"fragment": "CH4", "formula": "CH4", "covered_by": "CHC*, 4 in the cell, or 4.0 a nm²", "face": "Rh(111)", "about": "Part of a network of reactions for the thermal atomic layer deposition of Rh on itself. The slab was cut from the crystal at rev-vdW-DF2's lattice (a = 3.811 Å), and is 6.6 Å thick, with its lowest 50% of atoms held. In rev-vdW-DF2's tests of this slab with Cl, CO and an adatom, a finer k-mesh than the energies' moved an energy of adsorption by up to 0.01 eV (0.6%), a wider cell (where the site was the same) by 0.04 eV (2.1%), and more held layers by 0.06 eV (3.0%), where the percentages are of those energies' mean size. The clean slab has no moment in rev-vdW-DF2, but r²SCAN+rVV10 has a magnetic state that is 3 meV an atom lower, which isn't used.", "method": "Plane-wave PAW DFT in our DFT code. rev-vdW-DF2 made the structures and vibrations, from starts that learned potentials proposed, and r²SCAN+rVV10, optB88-vdW and RPBE are single points on those structures. optB88-vdW is close kin to rev-vdW-DF2, so their agreement shows little. RPBE has no dispersion, so it binds large fragments too weakly, to the slab and to each other. A star marks what is adsorbed. Energies are electronic, with no zero-point energy unless they say so. PET-MAD ran with D3 dispersion. The slab is Rh64, with its lowest 32 atoms held, in a cell of 1.01 nm² by 25 Å, with a dipole correction. Its k-mesh is 2×2 shifted for structures and 3×3 shifted for energies, which are extrapolated from a Gaussian smearing of 0.2 eV. Each energy had a search for lower electronic states. rev-vdW-DF2's also tested for a magnet, and the other methods have spin only where it found one. In a bond or a structure the slab's atoms are marked (s) and the layer's (l), and z is from the slab's highest atom under the layer alone. Atoms count as bonded within 1.22 times the sum of their covalent radii plus 0.1 Å, and hollows of different stacking aren't told apart. Wavenumbers are with the slab held still, so by the reduced mass the stretch of a bond to one of its atoms is too low, by up to about half where that atom is much the lighter. The layer is held still too, so the stretch of a heavy atom's bond to one of its light atoms can be several times too low. The layer's copies are spectators, and whatever the equation names is added to them. Every structure has that same count, which stay whole on the slab but are arranged anew, and its energy is taken against the layer alone, as its own search arranged it, which needn't be the lowest way. What is added can squeeze the spectators into the rest of a small cell, which can cost more than on a wide face at this coverage. Only a metal atom that is added, bare or in a complex, may bond to spectators, and not if one of its ligands is their like. Any other bond to one counts as another species, and so as another step. Whether such a layer would form, or last at a process's temperature, isn't tested here.", "the_layer_alone_in_rev-vdW-DF2": {"copies_by_their_bonds": {"C to 2 Rh; C to 3 Rh": 2, "C to 3 Rh (×2)": 2}, "it_rebuilds_the_face": "It moves atoms of the slab by up to about 0.9 Å."}, "known_errors": ["Against 9 binding energies of H, O and small molecules on Ru, Rh and Ir, derived from measurements, the mean absolute error was 0.33 eV (29% of the mean size) in rev-vdW-DF2, 0.49 (43%) in r²SCAN+rVV10, 0.33 (29%) in optB88-vdW and 0.29 (25%) in RPBE. In rev-vdW-DF2, all of them were too strong. RPBE's error is mostly that of NH₃ and two alkanes, which it binds too weakly or not at all. In rev-vdW-DF2, 7 differences between them of over 0.2 eV (0.61 on average) were 25% off, and 100% had the right sign. So rev-vdW-DF2 missed our pass mark (0.2 eV and 25%, with differences under 50% off and 85% right in sign). Trends between faces are barely tested. No measured case had a halogen, a precursor or a large ligand, or was on Mo or a compound.", "That check is of clean faces. Among spectators only two values were checked, water's binding among O on Ru and CO's barrier to burning among O on Rh (with 0.44 of a layer, against the measured 0.5), and the mean absolute error was 0.18 eV (20% of the mean size) in rev-vdW-DF2, 0.33 (37%) in r²SCAN+rVV10, 0.18 (21%) in optB88-vdW and 0.27 (30%) in RPBE. These are too few for a pass.", "A lower arrangement may exist. A fragment that is no step's reactant has seldom had such a start.", "Of 161 random states and tops on covered faces, a search twice as long from another seed found one lower by over 0.1 eV for 29 (18%), by 1.12 eV at most, and only a higher one for 25. It found one for 1 of the 2 that had none.", "In 14 random cases with no spin in the narrower cells, VASP's r²SCAN+rVV10 gave the saddles' heights over their two ends within 0.008 eV of this program's on average (1.0% of their mean size), and 0.04 eV at worst."], "search": "The learned potential PET-MAD relaxed 56 starts, and then 32 changes to the lowest. Another learned potential relaxed the lowest again. DFT relaxed 5 of the proposed structures.", "reaction": "CH4(g) → CH4*", "its_energy_eV": {"covered": {"rev-vdW-DF2": -0.22, "r²SCAN+rVV10": -0.27, "optB88-vdW": -0.29, "RPBE": 0.07, "range": "0.36 eV, 169% of their mean size (0.07 eV without RPBE)", "signs": "differ, but only by RPBE's"}, "clean": {"rev-vdW-DF2": -0.14, "r²SCAN+rVV10": -0.21, "optB88-vdW": -0.19, "RPBE": 0.11}}, "rise_from_the_clean_face_eV": {"rev-vdW-DF2": -0.08, "r²SCAN+rVV10": -0.06, "optB88-vdW": -0.1, "RPBE": -0.04, "range": "0.06 eV, of values near zero (0.04 eV without RPBE)", "signs": "agree"}, "in_rev-vdW-DF2": {"bonded": "it lies clear of the slab", "bonded_on_the_clean_face": "no bond to the slab", "bonds_to_the_slab_Å": "none, and the nearest contact is 2.80 Å", "own_bonds_Å": {"C1–H2": 1.1, "C1–H3": 1.1, "C1–H4": 1.1, "C1–H5": 1.1}, "bader_charge_e": -0.01, "bader_charges_e": {"C1": -0.01, "H2": -0.0, "H3": -0.01, "H4": -0.0, "H5": 0.01}, "work_function_eV": {"the_layer_alone": 4.66, "with_it": 4.66}, "wavenumbers_cm-1": "34 51 58 68 102 136 1277 1283 1289 1496 1500 2921 3015 3049 3050", "to_the_nearest_spectators_Å": ["C1–H(l) 3.14", "H4–C(l) 3.19", "C1–C(l) 3.76"], "structure_Å": "C1 0.00 0.00 2.79; H2 0.46 -0.51 3.65; H3 -0.03 1.08 2.97; H4 0.59 -0.20 1.89; H5 -1.02 -0.37 2.64; H(l) -0.02 -2.93 1.67; C(l) 2.98 1.55 0.71; C(l) -2.50 1.96 0.78"}, "notes_on_the_results": {"doubts": ["CH4*, with the layer, moves an atom of the slab by about 0.97 Å, so it doesn't simply lie on the face as that was cut."]}, "run_times": ["a search for a fragment's layers with the learned potential PET-MAD (97 atoms): 1,938 s on 16 vCPUs (AMD EPYC).", "anneals by molecular dynamics, and relaxations with a learned potential, and not DFT (76 atoms): 111 s on one shared H100.", "relaxations with a learned potential, and not DFT, 2 runs (76 to 81 atoms): 1 s each on one shared H100.", "rev-vdW-DF2 relaxation of a slab in our DFT code, 9 runs (76 to 81 atoms): 57 to 578 s each on 16 vCPUs (AMD EPYC, Intel Xeon).", "rev-vdW-DF2 single point on a slab in our DFT code, with a search for lower electronic states, 3 runs (76 to 81 atoms): 66 to 325 s each on 16 vCPUs (AMD EPYC, Intel Xeon).", "a search for a fragment's poses with the learned potential PET-MAD (69 atoms): 52 s on 16 vCPUs (AMD EPYC).", "a search for a fragment's poses among spectators with the learned potential PET-MAD (81 atoms): 355 s on 16 vCPUs (AMD EPYC).", "r²SCAN+rVV10 single point on a slab in our DFT code, with a search for lower electronic states, 2 runs (76 to 81 atoms): 183 to 378 s each on 16 vCPUs (AMD EPYC).", "optB88-vdW single point on a slab in our DFT code, with a search for lower electronic states, 2 runs (76 to 81 atoms): 57 to 75 s each on 16 vCPUs (AMD EPYC).", "RPBE single point on a slab in our DFT code, with a search for lower electronic states, 2 runs (76 to 81 atoms): 40 to 67 s each on 16 vCPUs (AMD EPYC, Intel Xeon).", "rev-vdW-DF2 force constants of an adsorbate by finite differences in our DFT code (81 atoms): 1,325 s on 16 vCPUs (Intel Xeon)."]}